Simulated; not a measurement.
{"formula": "CaZnSi2N4", "space_group": "I-4", "property": "lattice thermal conductivity", "of": {"temperature_K": 300}, "method": {"name": "the phonons' Boltzmann equation with three-phonon, four-phonon and isotope scattering, and wave-like tunnelling between branches, on forces from r²SCAN", "program": "The DFT code, phono3py 4.13 and FourPhonon 1.3, with our own scripts for the force constants", "known_error": "In our test of r²SCAN near 300 K on 44 crystals that are bonded in three dimensions, it lay typically 13% above single crystals' measured values and 50% above polycrystals', and one in ten was off by a factor of 2."}, "notes": ["The crystal is taken as perfectly ordered, and any mixing of its elements on one kind of site, as in a solid solution, would usually lower the conductivity, and greatly if their masses differ widely.", "The conductivity is a mean over directions, for the perfect lattice as it is at 0 K, whether or not that survives to this temperature.", "The force constants were fitted to the forces in 178 randomly displaced supercells, with Born charges found by perturbation theory with r²SCAN.", "The strongest bonds set the cubic forces' share, which says little of a loosely held atom.", "The carriers' medians are weighted by the heat that each mode carries, and that of the free path needn't be the product of the other two. These medians follow whichever modes still carry the heat, so more scattering can raise them.", "Branches are counted from the lowest at each wavevector.", "The phonons' mesh has 1,134 wavevectors, and a listed mode's share of the heat is that of all its equivalent wavevectors together. The modes nearest Γ also stand for the longer waves that the mesh misses, so their shares, and those of the lowest frequencies, depend on the mesh.", "Tunnelling between branches is in the conductivity, and is left out of the shares of the heat and of the medians.", "An element's sites are numbered in the order in which the structure lists them.", "Wavevectors q are in the reciprocal axes of the conventional cell.", "The remaining notes are on the crystal's structure and ground state.", "The gap in r²SCAN is typically 20 to 30% too narrow, by our tests."], "structure": {"cell": {"a": 4.848, "c": 7.637}, "sites": [["Ca", "2a", 0, 0, 0], ["Zn", "2c", 0, 0.5, 0.25], ["Si", "2b", 0, 0, 0.5], ["Si", "2d", 0, 0.5, 0.75], ["N", "8g", 0.168, 0.2344, 0.6351]], "relaxed_in": "r²SCAN", "starting_structure": "a calculated one from the Open Quantum Materials Database"}, "values": {"conductivity_W_per_m_K": 8.5, "conductivity_by_axis_W_per_m_K": {"a": 8.8, "b": 8.8, "c": 7.8}, "isotopically_pure_conductivity_W_per_m_K": 8.6, "conductivity_in_100_nm_grains_W_per_m_K": 5.2, "conductivity_by_axis_within_one_100_nm_grain_W_per_m_K": {"a": 5.6, "b": 5.6, "c": 4.3}, "frequency_below_which_heat_is_carried_in_100_nm_grains_cm-1": {"50%": 95, "90%": 407}, "percent_of_heat_by_the_lowest_three_branches_in_100_nm_grains": 66, "lattice_thermal_diffusivity_mm2_per_s": 3.5, "isochoric_heat_capacity_MJ_per_m3_K": 2.41, "heat_carriers": {"median_free_path_nm": 57, "median_speed_km_per_s": 4.7, "median_lifetime_ps": 11, "percent_of_heat_capacity_that_carries_half_the_heat": 0.51}, "frequency_below_which_heat_is_carried_cm-1": {"50%": 75, "90%": 304}, "percent_of_heat_by_frequency_cm-1": {"0 to 50": 33, "50 to 100": 36, "100 to 150": 10, "150 to 200": 4, "200 to 250": 4, "250 to 300": 3, "300 to 350": 2, "350 to 400": 2, "400 to 450": 2, "over 450": 5}, "percent_of_heat_by_branch": {"1": 35, "2": 21, "3": 24, "4": 2, "5": 2, "6": 3, "7 to 24": 14}, "modes_that_carry_the_most_heat": [{"branch": 1, "at": "q = (1/9, 0, 1/7)", "equivalent_wavevectors": 8, "frequency_cm-1": 35, "speed_km_per_s": 4.7, "lifetime_ps": 59, "percent_of_heat": 8.1}, {"branch": 3, "at": "q = (0, 0, 1/7)", "equivalent_wavevectors": 2, "frequency_cm-1": 39, "speed_km_per_s": 6.2, "lifetime_ps": 100, "percent_of_heat": 5.8}, {"branch": 3, "at": "q = (1/9, 0, 1/7)", "equivalent_wavevectors": 8, "frequency_cm-1": 89, "speed_km_per_s": 8.5, "lifetime_ps": 12, "percent_of_heat": 5.3}, {"branch": 2, "at": "q = (1/9, 0, 0)", "equivalent_wavevectors": 4, "frequency_cm-1": 44, "speed_km_per_s": 5.6, "lifetime_ps": 37, "percent_of_heat": 4.7}, {"branch": 3, "at": "q = (1/9, 0, 0)", "equivalent_wavevectors": 4, "frequency_cm-1": 69, "speed_km_per_s": 8.7, "lifetime_ps": 14, "percent_of_heat": 4.1}, {"branch": 1, "at": "q = (1/9, 1/9, 1/7)", "equivalent_wavevectors": 8, "frequency_cm-1": 47, "speed_km_per_s": 5.9, "lifetime_ps": 21, "percent_of_heat": 4.1}, {"branch": 1, "at": "q = (1/9, 0, 0)", "equivalent_wavevectors": 4, "frequency_cm-1": 25, "speed_km_per_s": 3.5, "lifetime_ps": 46, "percent_of_heat": 2.2}, {"branch": 2, "at": "q = (1/9, 1/9, 1/7)", "equivalent_wavevectors": 8, "frequency_cm-1": 65, "speed_km_per_s": 4.9, "lifetime_ps": 15, "percent_of_heat": 2.1}], "heat_capacity_weighted_anharmonic_linewidth_percent_of_frequency": 1.8, "cubic_forces_at_classical_thermal_displacements_percent_of_harmonic": 12, "four_phonon_percent_of_heat_carrying_phonons_scattering": 6, "tunnelling_percent_of_conductivity": 3}, "ground_state": {"method": "r²SCAN", "program": "dft", "energy_above_hull_meV_per_atom": 89, "magnetic_order": "none"}, "notes_on_the_results": {"notes": ["The conductivity would be 7% higher without four-phonon scattering, and unchanged in the relaxation-time approximation.", "Our own correction for the longest sound waves, which phono3py's mesh samples poorly, gives 16% of the conductivity.", "The grains' walls are taken to scatter every phonon. The conductivity in grains includes 0.30 W/(m K) of tunnelling, which was calculated again with the walls' scattering added to the modes' widths. The values by axis within one grain include tunnelling.", "Tunnelling isn't calculated again for the mean values without four-phonon scattering and with one isotope of each element, but is held at 0.29 W/(m K).", "By the fitted force constants, the lowest optical mode at Γ is 173 cm⁻¹, moving the atoms mostly along c, with 67% of its kinetic energy on Zn, 16% on Si (11% on Si2) and 15% on N; and the lowest mode of the waves that double the cell, at q = (1/2, 1/2, 0), is 81 cm⁻¹, with 45% of its kinetic energy on Ca and 41% on Zn. A mode can be low because its atoms are heavy, so these shares needn't show which atom is held most loosely.", "A separate calculation of its harmonic spectrum, by frozen waves, found no imaginary mode at its own wavevectors."]}, "run_times": {"this_property": ["Drawing of randomly displaced supercells: 1 s on 4 vCPUs (AMD EPYC).", "r²SCAN single point, 180 runs: from 4 s (24 atoms, 9 k-points) to 23 s (40 atoms, 12 k-points) on 4 vCPUs, summing to 34 min.", "r²SCAN single point, 2 runs (40 atoms, 16 k-points): 9 s each on 16 vCPUs (Intel Xeon).", "r²SCAN DFPT permittivity and Born charges with their ground state (8 atoms, 5×5×5 k-mesh, further k-points of its own for the field's response): 11 s on 4 vCPUs (Intel Xeon).", "phono3py and FourPhonon, phonon Boltzmann transport with three-phonon scattering and randomly sampled four-phonon processes, after a fit of force constants to given forces (8 atoms, 1,134 three-phonon q-points): 2.7 min on 16 vCPUs (Intel Xeon).", "Together these used 3.1 vCPU-hours."]}}